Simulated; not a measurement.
{"formula": "CsCaCl3", "space_group": "Pm-3m", "property": "relaxed structure and ground state", "method": {"name": "r²SCAN", "program": "VASP 6.6.1", "in_general": "The crystal is relaxed with density functional theory in VASP, a plane-wave PAW code, using r²SCAN, a meta-GGA functional, with spin. DFT starts from a learned potential's guess (PET-MAD or PET-OMat) where that lies near the starting structure, and from the starting structure too where the guess goes far. A few collinear magnetic orders are tried wherever a moment survives, and the relaxation keeps the starting symmetry unless such an order lowers it. All this is at 0 K, for perfectly ordered crystals, without zero-point energy, spin–orbit coupling, a Hubbard U or long-range dispersion forces. VASP gives the energies, forces and stresses, and our own optimiser moves the atoms and the cell, with the stress corrected for the finite cutoff."}, "structure": {"cell": {"a": 5.406}, "sites": [["Cs", "1a", 0, 0, 0], ["Ca", "1b", 0.5, 0.5, 0.5], ["Cl", "3c", 0, 0.5, 0.5]], "relaxed_in": "r²SCAN", "starting_structure": "the ideal cubic perovskite, at the Materials Project's calculated volume", "before_relaxation": {"space_group": "Pm-3m", "cell": {"a": 5.418}, "sites": [["Cs", "1a", 0, 0, 0], ["Ca", "1b", 0.5, 0.5, 0.5], ["Cl", "3c", 0, 0.5, 0.5]]}}, "values": {"volume_Å3_per_atom": 31.6, "density_g_per_cm3": 2.94, "formation_energy_eV_per_atom": -2.617, "cohesive_energy_eV_per_atom": 3.94, "band_gap_eV": 6.15, "least_direct_gap_eV": 6.37, "magnetic_order": "none"}, "notes_on_the_results": {"notes": ["Relaxed CsCaCl₃: space group Pm-3m, 5 atoms in the primitive cell, 31.60 Å³ per atom, 2.94 g/cm³", "Neighbours: Cs has 12 Cl at 3.82 Å [CsCl₁₂ cuboctahedron]. Ca has 6 Cl at 2.70 Å [CaCl₆ octahedron]. Cl has 2 Ca at 2.70 Å (180° apart) and 4 Cs at 3.82 Å.", "Formation energy: −2.617 eV per atom, from bcc Cs (space group Im-3m), fcc Ca (space group Fm-3m) and Cl₂ molecules.", "Magnetism: no moments survive from a start with parallel spins.", "Band gap (r²SCAN): 6.15 eV, indirect, from R to Γ. The least direct gap is 6.37 eV, at Γ."]}, "run_times": {"this_calculation": ["The learned potential PET-MAD, first guess at the structure, which DFT may not use (5 atoms): 10 s on 4 vCPUs (AMD EPYC).", "VASP, r²SCAN single point, 2 runs (5 atoms): 35 s (128 k-points) and 37 s (32 k-points, spin-polarised, light settings) on 4 vCPUs (AMD EPYC).", "The learned potential PET-OMat, finite-difference Hessian to precondition DFT's relaxation (5 atoms): 13 s on 4 vCPUs (AMD EPYC).", "VASP, r²SCAN relaxation (5 atoms, 32 k-points, 3 steps): 64 s on 4 vCPUs (AMD EPYC).", "VASP, r²SCAN single point with band energies (5 atoms, 54 k-points, bands at 46 k-points): 77 s on 4 vCPUs (AMD EPYC).", "Together these used 16 vCPU-minutes."]}}